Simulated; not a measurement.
{"formula": "RbLaTiS4", "space_group": "P2_1/m", "property": "band gap", "method": {"name": "HSE06, without phonons or spin–orbit coupling, but for the values that name the coupling", "program": "dft", "known_error": "In our tests on 150 semiconductors to which it gave 1 to 4 eV, HSE06 missed the measured gap by 0.3 eV on average, and was up to about 1 eV too narrow in ionic ones."}, "notes": ["HSE06's band edges were sought on its k-mesh, at points where the ground state's bands lie at or near their edges, and where its own levels pointed to a narrower gap. So a place that symmetry doesn't fix is usually taken from those bands, and is only rough.", "Coordinates of k are in the reciprocal axes of the conventional cell."], "values": {"band_gap_eV": 3.13, "gap_type": "indirect", "valence_top_at": "near k = (0.32, 0, 0.27)", "conduction_bottom_at": "zone-boundary point k = (0.5, 0, 0)", "least_direct_gap_eV": 3.19, "least_direct_gap_at": "near k = (0.29, 0, 0.07)", "band_gap_with_spin_orbit_eV": 3.13}, "structure": {"cell": {"a": 6.837, "b": 6.68, "c": 8.998, "beta": 108.36}, "sites": [["Rb", "2e", 0.2229, 0.25, 0.4353], ["La", "2e", 0.2707, 0.25, 0.9479], ["Ti", "2e", 0.7152, 0.25, 0.8169], ["S", "2e", 0.9141, 0.25, 0.0671], ["S", "2e", 0.9181, 0.25, 0.6642], ["S", "4f", 0.5076, 0.007, 0.2167]], "relaxed_in": "r²SCAN+rVV10", "starting_structure": "a calculated one from the Alexandria database"}, "ground_state": {"method": "r²SCAN+rVV10", "program": "dft", "energy_above_hull_meV_per_atom": 12, "band_gap_eV": 2.48, "magnetic_order": "none"}, "notes_on_the_results": {"notes": ["At their nearest, the two edges' k-points lie 0.22 Å⁻¹ apart.", "Spin–orbit coupling doesn't change the gap in r²SCAN on this structure, and so is taken not to change HSE06's."]}, "run_times": {"this_property": ["HSE06 single point with band energies (14 atoms, 24 k-points, bands at 7 k-points): 15 s on 16 vCPUs (AMD EPYC).", "r²SCAN single point, 2 runs (14 atoms): 6 s (24 k-points) and 12 s (96 k-points) on 4 vCPUs (AMD EPYC).", "r²SCAN single point with band energies, 2 runs (14 atoms, 24 k-points): 11 s (bands at 44 k-points) and 13 s (bands at 86 k-points) on 16 vCPUs (AMD EPYC).", "r²SCAN single point with band energies (14 atoms, 24 k-points, bands at 20 k-points): 12 s on 4 vCPUs (AMD EPYC).", "r²SCAN+SOC single point with band energies (14 atoms, 24 k-points, with a search for the band edges over many further k-points): 20 s on 16 vCPUs (AMD EPYC).", "Together these used 18 vCPU-minutes.", "Of these, the runs added for a study of the band edges with spin–orbit coupling (methods run: r²SCAN, r²SCAN+SOC) used 14 vCPU-minutes.", "A calculation may also rest on runs that weren't added for it."]}}